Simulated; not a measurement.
{"formula": "Nb3TeI7", "space_group": "P3m1", "property": "Seebeck coefficient against doping and temperature", "of": {"carriers": "electrons"}, "method": {"name": "Boltzmann equation at a constant relaxation time, on r²SCAN's bands with spin–orbit coupling and without rVV10", "program": "The DFT code and BoltzTraP2 26.3.1", "known_error": "In our tests on 18 doped crystals with gaps under 1 eV in r²SCAN, it missed 76 measured coefficients by 24 μV/K in the median, and nine in ten by under 100."}, "notes": ["BoltzTraP2 interpolated the bands from 38 k-points that symmetry leaves distinct, and misses further points near the edges by about 1 meV.", "The undoped values hang on the gap, and the coefficient above all on the assumption that electrons and holes have the same relaxation time. At 300 K they hold only for a perfect crystal, since a real one's defects can outnumber so few carriers. At 300 K the coefficient can be tens of μV/K off, since the sums count no state over 18 kT from the Fermi level.", "Each mass is that of one parabolic band with as many electrons and the same conductivity or Seebeck coefficient. Those are of the electrons alone, and count the undoped crystal's own among them.", "The values without an axis are for grains of all orientations side by side.", "While one sign of carrier conducts, the coefficient depends on how the relaxation time changes with energy, and not on its length. The second set of values has scattering in proportion to the density of states, which in doped crystals missed measurements by more, nearly always falling short, and sometimes had the wrong sign.", "The highest power factor is sought among the dopings of 10¹⁷ to 10²¹ per cm³ that give the coefficient the carriers' own sign, and leave the Fermi level within 0.5 eV of the gap.", "Doping only moves the Fermi level in the static crystal's bands, which is crude at 10²¹ per cm³. Phonon drag and polarons are left out, and whether the crystal can be so doped or so heated isn't calculated."], "caution": "Some of these results are doubtful; see the notes after them.", "structure": {"cell": {"a": 7.67, "c": 6.949}, "sites": [["Nb", "3d", 0.132, 0.868, 0], ["Te", "1a", 0, 0, 0.2971], ["I", "1b", "1/3", "2/3", 0.7865], ["I", "3d", 0.5012, 0.4988, 0.2229], ["I", "3d", 0.8309, 0.1691, 0.7363]], "relaxed_in": "r²SCAN+rVV10", "starting_structure": "a calculated one from the Materials Project"}, "values": {"net_doping_per_cm3": [1e+18, 1e+19, 1e+20, 1e+21], "seebeck_coefficient_microvolt_per_K": {"300 K": [-529, -334, -166, -55], "600 K": [-437, -441, -256, -83], "900 K": [-244, -292, -284, -98]}, "seebeck_coefficient_with_scattering_by_density_of_states_microvolt_per_K": {"300 K": [-443, -249, -81, -29], "600 K": [-446, -356, -172, -44], "900 K": [-297, -305, -224, -62]}, "seebeck_coefficient_by_axis_microvolt_per_K": {"a": {"300 K": [-512, -317, -149, -41], "600 K": [-315, -415, -236, -61], "900 K": [-96, -177, -258, -79]}, "c": {"300 K": [-540, -345, -176, -60], "600 K": [-508, -453, -266, -91], "900 K": [-328, -352, -295, -105]}}, "conductivity_over_relaxation_time_1e18_per_ohm_m_s": {"300 K": [0.022, 0.21, 1.9, 12], "600 K": [0.031, 0.16, 1.5, 10], "900 K": [0.25, 0.3, 1.2, 8.5]}, "conductivity_over_relaxation_time_by_axis_1e18_per_ohm_m_s": {"a": {"300 K": [0.013, 0.12, 1.0, 5.5], "600 K": [0.017, 0.078, 0.7, 4.3], "900 K": [0.14, 0.15, 0.52, 3.3]}, "c": {"300 K": [0.04, 0.4, 3.7, 26], "600 K": [0.059, 0.31, 3.0, 23], "900 K": [0.48, 0.59, 2.4, 19]}}, "undoped_seebeck_coefficient_microvolt_per_K": {"300 K": -412, "600 K": -317, "900 K": -236}, "undoped_seebeck_coefficient_with_scattering_by_density_of_states_microvolt_per_K": {"300 K": -628, "600 K": -413, "900 K": -296}, "undoped_seebeck_coefficient_by_axis_microvolt_per_K": {"a": {"300 K": -126, "600 K": -136, "900 K": -85}, "c": {"300 K": -670, "600 K": -436, "900 K": -324}}, "undoped_conductivity_over_relaxation_time_1e18_per_ohm_m_s": {"300 K": 3.1e-05, "600 K": 0.024, "900 K": 0.25}, "undoped_conductivity_over_relaxation_time_by_axis_1e18_per_ohm_m_s": {"a": {"300 K": 2.2e-05, "600 K": 0.014, "900 K": 0.14}, "c": {"300 K": 4.9e-05, "600 K": 0.043, "900 K": 0.47}}, "undoped_carriers_of_each_sign_per_cm3": {"300 K": 980000000000000.0, "600 K": 1.2e+18, "900 K": 1.7e+19}, "fermi_level_above_the_conduction_band_bottom_eV": {"300 K": [-0.09, -0.03, 0.04, 0.17], "600 K": [-0.23, -0.14, -0.01, 0.16], "900 K": [-0.23, -0.21, -0.09, 0.13]}, "conductivity_mass_in_electron_masses": {"300 K": [1.3, 1.3, 1.5, 2.3], "600 K": [1.8, 1.8, 1.9, 2.7], "900 K": [2.4, 2.4, 2.5, 3.3]}, "seebeck_mass_in_electron_masses": {"300 K": [1.3, 1.3, 1.5, 1.8], "600 K": [1.6, 1.6, 1.7, 1.4], "900 K": [1.5, 1.5, 1.5, 1.2]}, "highest_power_factor_over_relaxation_time_1e10_W_per_m_K2_s": {"300 K": 6.2, "600 K": 12, "900 K": 13}, "doping_at_that_power_factor_per_cm3": {"300 K": 4e+20, "600 K": 3e+20, "900 K": 4e+20}, "seebeck_coefficient_at_that_power_factor_microvolt_per_K": {"300 K": -104, "600 K": -169, "900 K": -186}, "gap_of_these_bands_eV": 0.57}, "ground_state": {"method": "r²SCAN+rVV10", "program": "dft", "energy_above_hull_meV_per_atom": 0, "magnetic_order": "none"}, "notes_on_the_results": {"notes": ["The undoped crystal's own electrons and holes change the coefficient by 10 μV/K or more up to 10¹⁸ per cm³ at 600 K and up to 10¹⁹ at 900 K, and the second set's often at heavier doping and lower temperature too. Those values hang on the gap, and on giving electrons and holes the same relaxation time. r²SCAN usually makes a gap too narrow. HSE06 gives these bands a gap of 1.08 eV.", "The bands have a gap of 0.57 eV, against a gap of 0.63 eV without spin–orbit coupling.", "Within 0.3 eV of their bottom, the conduction bands have minima at Γ (one valley).", "The remaining notes are on the crystal's structure and ground state.", "At its size, the gap in r²SCAN+rVV10 is typically 20 to 40% too narrow, by our tests, and can be under half the real one."]}, "run_times": {"this_property": ["r²SCAN single point, 2 runs (11 atoms): 13 s (36 k-points) and 23 s (150 k-points) on 4 vCPUs (AMD EPYC).", "r²SCAN single point with band energies (11 atoms, 80 k-points, bands at 51 k-points): 15 s on 16 vCPUs (AMD EPYC).", "r²SCAN single point with band energies (11 atoms, 80 k-points, bands at 10 k-points): 17 s on 4 vCPUs (AMD EPYC).", "r²SCAN+SOC single point with band energies, 2 runs (11 atoms, 80 k-points): 31 s (bands at 24 k-points) and 81 s (bands at 38 k-points) on 16 vCPUs (Intel Xeon).", "BoltzTraP2, band interpolation and Boltzmann transport (11 atoms, 16 bands, 38 irreducible k-points): 3 s on 4 vCPUs (AMD EPYC).", "BoltzTraP2, band interpolation and search for valleys (11 atoms, 16 bands, 38 irreducible k-points): 2 s on 4 vCPUs (AMD EPYC).", "Together these used 38 vCPU-minutes."]}}